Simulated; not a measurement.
{"formula": "Y3PdPt2", "space_group": "Cmmm", "property": "orbital make-up of the electronic states", "method": {"name": "r²SCAN, with Löwdin's projections of the states", "program": "our DFT code", "known_error": "In our tests on 61 crystals, our DFT code and VASP agreed within 0.05 eV on a centre and 1 point on a share nine times in ten, but another choice of orbitals often changes a share by 10 to 60% of itself, and typically moves a centre by 0.1 eV, or by 0.3 for an early metal's d and 0.7 for a metal's p."}, "notes": ["Our DFT code projects the states on free atoms' orbitals, made orthogonal by Löwdin's method, and our own script averages over energy, so counts and shares are approximate.", "A shell's centre is the mean energy of the middle 80% of its filled states, over all its element's atoms, and its marks are the means around their 10% and 90% points. Its count includes its share of the bonds, so a formally empty shell has one too.", "Energies are from the Fermi level, and states are counted down to −12 eV, or −17 for Y 4d. A shell may have gaps between its marks, so its centre is a mean and needn't be a level. Weight in a distant band can pull a mark far out, and the centre too.", "Densities of states are of both spins, and are converged to about 5%, except beside narrow peaks and in dips. Those at the Fermi level are averaged over about 0.1 eV, so beside a steep edge they take in its tail.", "The rest of the states lies in shells that aren't named, such as most elements' outer s, or in no orbital, as between the atoms. Most metals' empty p shells aren't projected on, so their neighbours' counts and shares take in part of that weight.", "The d shell of Y is wide enough to take in part of the neighbours' states, so its weight in the filled states and at the Fermi level can be too high.", "These states are calculated without spin–orbit coupling, which would split Pt 5d."], "values": {"filled_shells": {"Y 4d": {"electrons_per_atom": 2.0, "centre_eV": -2.89, "lower_mark_eV": -4.8, "upper_mark_eV": -0.4}, "Pd 4d": {"electrons_per_atom": 9.3, "centre_eV": -3.35, "lower_mark_eV": -4.2, "upper_mark_eV": -2.3}, "Pt 5d": {"electrons_per_atom": 9.0, "centre_eV": -3.55, "lower_mark_eV": -4.4, "upper_mark_eV": -2.3}}, "states_at_the_fermi_level_per_eV_per_atom": 0.53, "mean_states_per_eV_per_atom_in_ranges_from_the_fermi_level": {"−1.5 to 0 eV": 0.4, "−0.3 to 0 eV": 0.51, "0 to 0.3 eV": 0.57, "0 to 1.5 eV": 0.79}, "shares_at_the_fermi_level_percent": {"Y 4d": 53, "Pt 5d": 12, "Pd 4d": 6, "the rest": 29}, "states_at_the_fermi_level_per_eV_per_atom_of_its_element": {"Y 4d": 0.56, "Pd 4d": 0.19, "Pt 5d": 0.2}}, "structure": {"cell": {"a": 4.927, "b": 14.799, "c": 3.487}, "sites": [["Y", "2a", 0, 0, 0], ["Y", "4i", 0, 0.3312, 0], ["Pd", "2c", 0.5, 0, 0.5], ["Pt", "4j", 0, 0.164, 0.5]], "relaxed_in": "r²SCAN", "starting_structure": "a calculated one from the Alexandria database"}, "ground_state": {"method": "r²SCAN", "program": "our DFT code", "energy_above_hull_meV_per_atom": 59, "magnetic_order": "none"}, "notes_on_the_results": {"notes": ["Within 1.5 eV of the Fermi level the density of states, per eV and atom and averaged over about 0.1 eV, is highest (1.34) at the upper end of that range. Within 1.5 eV of the Fermi level it is lowest (0.28) at −1.00 eV."]}, "run_times": {"this_property": ["Our DFT code, r²SCAN single point with density of states (6 atoms, 640 k-points, 3,724-point k-mesh for the density of states): 21 s on 16 vCPUs (AMD EPYC)."]}}